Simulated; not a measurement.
{"material": "amorphous SiO₂/largely crystalline HfO₂ with an oxide layer of 50% Ba and 50% Po", "family": "dipole layers between amorphous silica and largely crystalline hafnia", "design": {"dopant": "Ba", "codopant": "Po", "share": 50}, "added_cations_1e14_per_cm2": {"Ba": 3.63, "Po": 3.63}, "method": "Learned potentials made this structure. NEP89 quenched the two films, and PET-MAD relaxed them, and then, with every mass set to 25 u, melted the middle of the stack at 5000 K, held it at 3200 K for 4.5 ps, cooled it to 1400 K in 9 ps and then to 100 K, and relaxed it. r²SCAN at 500 eV (PAW, Γ point, dipole correction) then relaxed it for up to 12 steps, towards 0.12 eV/Å. Atoms tagged 0 stayed where the potentials put them, and those tagged 2 moved as one body. The undoped stacks' and crystalline oxides' values were calculated beforehand in the DFT code, with the same PAW files. A threshold shift is the vacuum step of a blank, which is the same stack with a layer of HfO₂, less this stack's.", "check_against_measurements": "This method missed its check: for six elements, differences between mean shifts were 0.32 V off, where 0.25 was allowed and predicting no change gives 0.44. That supports a large change's direction, and not its size. The other quantities are unchecked. No measured shift was compared for Ba. No measured shift was compared for Po.", "limits": "There is no silicon channel, gate metal or fixed charge, and the layer was put at the interface by hand. The potentials have no explicit long-range electrostatics. PET-MAD's energies favour large dipoles more than r²SCAN's do, so it probably exaggerates differences between layers. The slab's free faces can set its gap. The melt's height is fixed by an assumed volume for each oxide, which the added thickness mostly repeats.", "note": "This is one small glass. Its step scatters from glass to glass by 0.6 to 1.2 V, depending on the layer, so only the mean of many is a prediction. A state's shares are as the DFT code divides it among the atoms, and another division would give other shares.", "zero_of_the_shifts": "The blank only adds HfO₂ to HfO₂, which should shift nothing, yet its vacuum step lies 0.26 ± 0.05 V from that of the stack with no layer, for an unknown cause. So the zero of these shifts is unsure by about that much, and those from the blank were mostly more negative than the measured ones.", "threshold_shift_of_all_cells_V": {"mean": -1.152, "standard_error": 0.073, "cells": 127, "mean_from_the_stack_with_no_layer": -0.888}, "r2SCAN": {"vacuum_step_hafnia_less_silica_eV": -1.537, "slab_gap_eV": 2.97, "highest_filled_state_shares": {"Si": 0.03, "O": 0.92, "Hf": 0.01, "Po": 0.03, "Ba": 0.01}, "lowest_empty_state_shares": {"Si": 0.03, "O": 0.48, "Hf": 0.02, "Po": 0.46, "Ba": 0.02}, "threshold_shift_V": -0.079, "largest_force_left_eV_per_angstrom": 0.539, "dopants": {"Ba": {"effective_coordination_number": 5.64, "oxygen_bond_angstrom": 2.71, "share_of_its_oxygens_on_Si": 0.45, "share_of_its_oxygens_on_Hf": 0.5}, "Po": {"effective_coordination_number": 3.41, "oxygen_bond_angstrom": 2.058, "share_of_its_oxygens_on_Si": 0.5, "share_of_its_oxygens_on_Hf": 0.29}}, "Si_O_Si_bridges": 42, "oxygens_on_one_Si": 12, "O_O_bonds": 0}, "structure_from_the_learned_potentials": {"cell_angstrom": [10.5, 10.5, 30.0], "elements": "Si O Si O O O O O O Si O O O O Si Si O Si O Si O O O O Si O Si Si O O Si O O Si Si Si O O O Si O Si O O O Si Si Si Si O O O O O O O O O O O Si Si O O Si O O Si O O O O Hf O O O O O O O O O O O Hf Hf Hf O Hf O O O O O Hf Hf O O Hf O Hf O O O Hf O O O O Hf Hf O O Hf O O O O Hf Hf O O Hf Hf O O Hf O O Hf O O O Hf Hf O O O Hf O Hf O Hf O O O Po O O O Ba Ba O O Po O Ba O Po O O Ba O Po", "tags": "11101010110010101110000110000110000010011010110111100110111000100001110011112122211211121222111221212222121122212221211121121112211112211221222211111111111111111111", "positions_angstrom": [[4.191, 8.846, 11.937], [10.454, 0.957, 10.652], [1.638, 8.716, 13.006], [9.895, 1.526, 6.379], [5.976, 3.426, 12.682], [2.95, 8.216, 5.656], [0.418, 9.642, 12.566], [3.954, 6.67, 9.081], [3.517, 4.616, 11.884], [10.292, 0.625, 12.277], [7.539, 0.433, 5.61], [5.524, 9.154, 5.581], [1.477, 7.366, 12.102], [8.316, 4.594, 8.022], [6.762, 9.078, 10.958], [4.426, 3.384, 8.904], [2.171, 3.118, 18.599], [7.235, 4.593, 9.231], [1.93, 2.587, 10.553], [0.412, 2.685, 6.921], [1.203, 8.597, 7.568], [1.874, 0.763, 8.546], [1.94, 2.366, 6.505], [7.45, 6.09, 9.845], [8.125, 6.493, 11.272], [10.326, 4.081, 6.356], [7.068, 9.426, 6.052], [8.041, 10.284, 8.651], [0.317, 2.795, 8.55], [5.942, 8.245, 9.834], [2.388, 3.699, 17.079], [9.375, 7.399, 7.602], [2.1, 6.208, 7.151], [9.219, 7.242, 5.984], [4.06, 9.236, 6.311], [2.875, 1.327, 7.356], [4.267, 8.422, 20.741], [3.12, 4.274, 8.576], [8.546, 5.795, 5.659], [7.495, 3.913, 12.173], [7.827, 8.048, 11.601], [1.636, 7.568, 6.378], [7.603, 10.225, 10.186], [5.764, 4.244, 8.551], [7.544, 3.64, 10.529], [4.542, 3.341, 11.952], [8.265, 1.59, 6.487], [4.446, 8.176, 9.269], [0.613, 6.925, 10.775], [4.686, 2.842, 10.419], [8.683, 3.363, 13.031], [0.289, 7.352, 5.452], [3.415, 0.221, 6.312], [9.749, 6.195, 11.267], [3.55, 8.858, 10.435], [9.588, 9.929, 8.315], [3.513, 2.386, 12.898], [3.002, 9.631, 12.792], [8.847, 0.486, 12.966], [7.849, 1.303, 8.066], [10.303, 8.498, 8.365], [2.657, 5.803, 8.625], [1.496, 5.98, 9.786], [7.112, 9.356, 7.684], [8.732, 4.411, 6.478], [4.313, 8.902, 7.862], [8.168, 8.371, 5.45], [0.957, 1.697, 9.582], [0.737, 1.683, 13.133], [0.104, 8.192, 9.913], [4.19, 2.051, 8.002], [7.878, 3.098, 5.985], [4.273, 9.831, 19.301], [8.02, 9.576, 17.091], [0.757, 5.882, 20.901], [0.789, 3.151, 20.713], [0.787, 4.205, 24.549], [4.165, 3.178, 20.487], [4.289, 4.205, 24.549], [0.788, 9.454, 24.55], [9.54, 1.796, 22.54], [4.304, 0.648, 20.903], [9.602, 3.275, 18.827], [7.788, 9.453, 24.549], [7.6, 9.994, 18.925], [4.405, 4.706, 19.159], [6.073, 7.274, 20.371], [4.29, 9.454, 24.549], [2.518, 7.286, 20.367], [6.039, 9.771, 22.73], [6.037, 1.798, 22.54], [9.54, 9.77, 22.729], [0.17, 8.196, 17.47], [1.12, 4.746, 17.054], [0.681, 4.566, 19.256], [2.538, 8.303, 24.12], [4.285, 7.013, 24.487], [2.533, 5.745, 19.078], [9.54, 3.054, 24.122], [0.999, 0.19, 16.826], [4.289, 5.638, 23.019], [7.791, 4.204, 24.55], [7.791, 7.012, 24.49], [4.29, 1.764, 24.496], [9.538, 7.138, 20.476], [2.538, 4.523, 22.731], [5.891, 8.667, 18.793], [9.517, 5.874, 18.898], [9.54, 4.518, 22.727], [6.039, 3.053, 24.123], [9.54, 8.303, 24.12], [7.708, 0.618, 20.828], [0.789, 7.012, 24.493], [4.29, 0.392, 23.024], [2.533, 7.049, 22.536], [4.376, 5.933, 20.849], [0.79, 1.763, 24.495], [6.0, 3.387, 18.817], [7.816, 4.471, 18.98], [0.935, 9.872, 18.762], [2.541, 1.801, 22.541], [7.852, 1.398, 15.512], [9.547, 1.876, 20.383], [2.539, 3.055, 24.124], [0.833, 0.604, 20.829], [5.921, 0.729, 18.821], [2.464, 1.955, 20.425], [6.04, 4.521, 22.731], [6.04, 7.047, 22.538], [6.022, 2.044, 20.41], [7.761, 5.913, 20.878], [7.8, 3.088, 20.555], [9.567, 0.321, 18.993], [7.79, 0.388, 23.022], [0.788, 5.64, 23.02], [0.657, 8.364, 20.22], [6.069, 5.923, 18.868], [7.789, 1.762, 24.492], [0.79, 0.391, 23.023], [7.998, 8.366, 20.096], [7.791, 5.638, 23.02], [9.542, 7.046, 22.538], [6.039, 8.304, 24.119], [2.54, 9.775, 22.732], [4.494, 7.544, 12.768], [1.715, 8.51, 14.642], [8.808, 10.22, 15.046], [2.179, 2.696, 15.817], [5.617, 9.726, 11.935], [10.211, 6.352, 15.278], [5.09, 8.588, 14.883], [5.798, 2.505, 16.313], [7.495, 8.792, 14.589], [7.763, 4.431, 17.003], [2.234, 0.617, 15.318], [3.878, 4.323, 17.12], [9.555, 3.483, 15.335], [7.457, 5.556, 12.396], [1.264, 7.031, 16.254], [2.716, 8.576, 18.715], [2.616, 0.564, 18.954], [8.128, 7.027, 16.598], [4.04, 0.244, 16.083], [1.798, 3.448, 12.364]]}, "structure_after_r2SCAN": {"cell_angstrom": [10.5, 10.5, 30.0], "elements": "Si O Si O O O O O O Si O O O O Si Si O Si O Si O O O O Si O Si Si O O Si O O Si Si Si O O O Si O Si O O O Si Si Si Si O O O O O O O O O O O Si Si O O Si O O Si O O O O Hf O O O O O O O O O O O Hf Hf Hf O Hf O O O O O Hf Hf O O Hf O Hf O O O Hf O O O O Hf Hf O O Hf O O O O Hf Hf O O Hf Hf O O Hf O O Hf O O O Hf Hf O O O Hf O Hf O Hf O O O Po O O O Ba Ba O O Po O Ba O Po O O Ba O Po", "tags": "11101010110010101110000110000110000010011010110111100110111000100001110011112122211211121222111221212222121122212221211121121112211112211221222211111111111111111111", "positions_angstrom": [[4.142, 8.964, 11.964], [10.404, 0.907, 10.579], [1.558, 8.686, 12.775], [9.895, 1.526, 6.379], [5.94, 3.435, 12.664], [2.95, 8.216, 5.656], [0.217, 9.504, 12.463], [3.954, 6.67, 9.081], [3.453, 4.545, 12.044], [10.141, 0.514, 12.172], [7.539, 0.433, 5.61], [5.524, 9.154, 5.581], [1.471, 7.296, 11.968], [8.316, 4.594, 8.022], [6.724, 9.114, 10.926], [4.426, 3.384, 8.904], [1.992, 3.197, 17.859], [7.226, 4.582, 9.204], [1.848, 2.599, 10.615], [0.412, 2.685, 6.921], [1.203, 8.597, 7.568], [1.874, 0.763, 8.546], [1.94, 2.366, 6.505], [7.371, 6.099, 9.768], [8.089, 6.518, 11.15], [10.326, 4.081, 6.356], [7.068, 9.426, 6.052], [8.041, 10.284, 8.651], [0.317, 2.795, 8.55], [5.944, 8.241, 9.809], [2.039, 3.717, 16.293], [9.375, 7.399, 7.602], [2.1, 6.208, 7.151], [9.219, 7.242, 5.984], [4.06, 9.236, 6.311], [2.875, 1.327, 7.356], [3.707, 8.33, 19.815], [3.12, 4.274, 8.576], [8.546, 5.795, 5.659], [7.452, 3.938, 12.15], [7.853, 8.074, 11.48], [1.636, 7.568, 6.378], [7.588, 10.258, 10.177], [5.764, 4.244, 8.551], [7.555, 3.655, 10.526], [4.49, 3.305, 11.943], [8.265, 1.59, 6.487], [4.44, 8.177, 9.268], [0.561, 6.847, 10.698], [4.672, 2.861, 10.415], [8.553, 3.485, 13.176], [0.289, 7.352, 5.452], [3.415, 0.221, 6.312], [9.684, 6.128, 11.172], [3.549, 8.827, 10.433], [9.588, 9.929, 8.315], [3.567, 2.213, 12.83], [2.788, 9.762, 12.53], [8.702, 0.506, 12.868], [7.849, 1.303, 8.066], [10.303, 8.498, 8.365], [2.657, 5.803, 8.625], [1.449, 5.916, 9.725], [7.112, 9.356, 7.684], [8.732, 4.411, 6.478], [4.313, 8.902, 7.862], [8.168, 8.371, 5.45], [0.947, 1.692, 9.581], [0.644, 1.497, 13.06], [0.073, 8.159, 9.9], [4.19, 2.051, 8.002], [7.878, 3.098, 5.985], [3.721, 9.822, 18.31], [7.574, 8.624, 16.5], [0.158, 5.756, 20.035], [0.281, 3.023, 19.815], [0.226, 4.058, 23.669], [3.682, 3.08, 19.778], [3.728, 4.058, 23.669], [0.227, 9.307, 23.67], [8.979, 1.649, 21.66], [3.761, 0.538, 20.002], [9.107, 3.132, 17.969], [7.228, 9.306, 23.669], [7.073, 9.782, 18.043], [3.829, 4.578, 18.372], [5.491, 7.189, 19.498], [3.729, 9.306, 23.669], [1.974, 7.248, 19.538], [5.478, 9.624, 21.85], [5.476, 1.651, 21.66], [8.979, 9.623, 21.849], [-0.227, 8.125, 16.673], [0.63, 4.536, 16.262], [0.148, 4.478, 18.418], [1.977, 8.156, 23.24], [3.724, 6.866, 23.607], [1.938, 5.765, 18.201], [8.979, 2.907, 23.242], [0.418, 0.22, 16.047], [3.728, 5.492, 22.139], [7.23, 4.057, 23.67], [7.23, 6.865, 23.61], [3.729, 1.617, 23.616], [8.948, 7.017, 19.586], [1.978, 4.376, 21.851], [5.311, 8.564, 17.934], [8.982, 5.734, 18.005], [8.979, 4.371, 21.847], [5.478, 2.906, 23.243], [8.979, 8.156, 23.241], [7.208, 0.494, 19.964], [0.228, 6.865, 23.614], [3.73, 0.244, 22.144], [1.972, 6.902, 21.656], [3.792, 5.827, 19.99], [0.229, 1.616, 23.615], [5.406, 3.287, 17.991], [7.239, 4.379, 18.136], [0.367, 9.779, 18.005], [1.98, 1.654, 21.662], [7.285, 0.651, 15.524], [8.989, 1.726, 19.511], [1.978, 2.908, 23.244], [0.238, 0.476, 19.95], [5.469, 0.614, 17.989], [1.982, 1.888, 19.602], [5.479, 4.374, 21.852], [5.479, 6.9, 21.658], [5.496, 1.914, 19.558], [7.218, 5.776, 19.984], [7.271, 2.981, 19.666], [8.977, 0.206, 18.041], [7.229, 0.242, 22.142], [0.228, 5.493, 22.14], [0.085, 8.26, 19.427], [5.5, 5.823, 18.0], [7.228, 1.615, 23.612], [0.23, 0.244, 22.143], [7.376, 8.289, 19.402], [7.23, 5.491, 22.14], [8.981, 6.899, 21.658], [5.478, 8.157, 23.24], [1.979, 9.628, 21.852], [4.324, 7.727, 12.905], [1.738, 8.576, 14.423], [8.272, 9.607, 14.71], [2.026, 2.558, 15.19], [5.553, 9.82, 11.815], [10.45, 6.446, 14.336], [4.808, 7.853, 15.352], [5.413, 2.371, 15.512], [6.827, 8.513, 13.994], [7.27, 4.093, 16.17], [2.075, 0.339, 14.956], [3.425, 4.526, 16.244], [9.358, 2.391, 15.294], [7.366, 5.608, 12.297], [1.126, 6.98, 15.774], [2.133, 8.52, 17.853], [1.999, 0.542, 18.122], [8.118, 6.176, 14.978], [3.618, -0.274, 16.118], [1.788, 3.255, 12.491]]}, "run_times": ["melt and quench of 2 cells with the learned potential PET-MAD, 64 runs (164 atoms): 2,503 to 6,316 s each on 4 vCPUs (AMD EPYC, Intel Xeon).", "r²SCAN relaxation, 127 runs (164 atoms): 469 to 2,619 s each on 16 vCPUs (AMD EPYC, Intel Xeon).", "HSE06 single point, 4 runs (164 atoms): 750 to 1,124 s each on 16 vCPUs (AMD EPYC, Intel Xeon)."]}